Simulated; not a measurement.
{"formula": "Na2PbBiCl8", "space_group": "P2/m", "property": "relaxed structure and formation energy", "method": {"name": "r²SCAN+rVV10", "program": "dft"}, "notes": ["A learned potential took the relaxation's first steps, and DFT finished it. No distortion of lower symmetry was looked for, except any that an order of spins or orbitals brings, so the crystal may be unstable against one.", "The values with spin–orbit coupling rest on a further run, with no atom moved. All the others leave it out. In our tests on four compounds of Pb, formation energies lay 0.12 eV per atom below measured enthalpies on average without the coupling, and 0.03 below with it.", "The hull is built from a list of measured and predicted phases of these elements, in the same method. Most of those were relaxed by a learned potential and then loosely by DFT, which in a few left the potential's cell as it was.", "Without spin–orbit coupling, which lowers free atoms of Tl, Pb, Bi and Po, the cohesive energy is too high.", "The states at the Fermi level are averaged over about 0.1 eV.", "A label such as Cl1 counts that element's sites, in the structure's order.", "The formation energy is relative to bcc Na, fcc Pb, rhombohedral Bi and Cl₂ molecules.", "Our list of phases has no other structure of this formula, so none was compared."], "caution": "Some of these results are doubtful; see the notes after them.", "values": {"formation_energy_eV_per_atom": -1.444, "energy_above_hull_meV_per_atom": 66, "cohesive_energy_eV_per_atom": 2.98, "band_gap_eV": 0.0, "states_at_fermi_level_per_eV_per_atom": 0.25, "unenhanced_sommerfeld_coefficient_mJ_per_K2_per_mol_of_atoms": 0.59, "density_g_per_cm3": 3.74, "volume_Å3_per_atom": 27.61, "magnetic_order": "none", "formation_energy_with_spin_orbit_eV_per_atom": -1.383, "band_gap_with_spin_orbit_eV": 0.0, "states_at_fermi_level_with_spin_orbit_per_eV_per_atom": 0.25, "dimensions_of_bonding": 3, "is_polar": false, "nearest_neighbours_Å": {"Bi–Cl": 2.65, "Pb–Cl": 2.66, "Na–Cl": 2.69}, "neighbours": {"Na": "6 Cl (2 at 2.69, 2 at 2.74 and 2 at 2.81 Å) [NaCl₆ octahedron, angles 76 to 102°]", "Pb": "6 Cl (2 at 2.66 and 4 at 2.79 Å) [PbCl₆ octahedron, angles 81 to 99°]", "Bi": "6 Cl (2 at 2.65 and 4 at 2.75 Å) [BiCl₆ octahedron, angles 82 to 98°]", "Cl1": "1 Pb at 2.66 Å and 2 Na at 2.74 Å", "Cl2": "1 Bi at 2.65 Å and 2 Na at 2.69 Å", "Cl3": "1 Bi at 2.75 Å, 1 Pb at 2.79 Å and 1 Na at 2.81 Å"}, "lowest_mixture_of_other_formulas": [{"formula": "NaBiCl4", "space_group": "P-1", "share_of_atoms": 0.5, "formation_energy_eV_per_atom": -1.537, "structure_is_from": "our own calculations"}, {"formula": "PbCl2", "space_group": "Pnma", "share_of_atoms": 0.25, "formation_energy_eV_per_atom": -1.464, "structure_is_from": "the Materials Project"}, {"formula": "NaCl", "space_group": "Fm-3m", "share_of_atoms": 0.167, "formation_energy_eV_per_atom": -2.147, "structure_is_from": "the Materials Project"}, {"formula": "Cl2", "space_group": "Cmce", "share_of_atoms": 0.083, "formation_energy_eV_per_atom": -0.207, "structure_is_from": "the Materials Project"}], "energy_above_that_mixture_meV_per_atom": 66}, "structure": {"cell": {"a": 6.163, "b": 8.413, "c": 6.4, "beta": 93.16}, "sites": [["Na", "2i", 0, 0.2562, 0], ["Pb", "1g", 0.5, 0, 0.5], ["Bi", "1h", 0.5, 0.5, 0.5], ["Cl", "2m", 0.2213, 0, 0.1681], ["Cl", "2n", 0.242, 0.5, 0.1539], ["Cl", "4o", 0.2668, 0.2524, 0.6581]], "relaxed_in": "r²SCAN+rVV10", "before_relaxation": {"source": "a calculated one from the Alexandria database", "space_group": "P2/m", "cell": {"a": 6.465, "b": 8.538, "c": 6.597, "beta": 94.53}, "sites": [["Na", "2i", 0, 0.2557, 0], ["Pb", "1g", 0.5, 0, 0.5], ["Bi", "1h", 0.5, 0.5, 0.5], ["Cl", "2m", 0.2084, 0, 0.1839], ["Cl", "2n", 0.2229, 0.5, 0.1758], ["Cl", "4o", 0.2924, 0.2533, 0.6696]]}}, "notes_on_the_results": {"notes": ["Through its 6 Cl, Na shares edges with 2 Na, and corners with 4 Pb and 4 Bi. Through its 6 Cl, Pb shares edges with 2 Bi, and corners with 8 Na. Through its 6 Cl, Bi shares edges with 2 Pb, and corners with 8 Na.", "No moments survive from a start with parallel spins.", "Its Fermi level lies about 0.3 eV below a gap of about 2.7 eV, with 1 hole between them for every 12 atoms.", "In our runs, under 1% of the halogen-rich crystals that began from a measured structure were metals without moments. So the real crystal may distort, split its valences or take moments, and have a gap, though HSE06 seldom opened one in such a metal's own structure."], "on_the_method": {"known_error": "On compounds with a large volume per atom in our tests, it missed measured formation enthalpies by 0.06 eV per atom and volumes by 1.7% on average. Its competing phases and elements may have used any of our builds. Put on one zero, their energies agreed within 0.13 meV per atom in nine of ten, but about one magnetic run in fifty ended in another state."}}, "run_times": {"relaxation_and_ground_state": ["The learned potential PET-MAD, first guess at the structure, which DFT may not use (12 atoms): 18 s on 4 vCPUs (AMD EPYC).", "r²SCAN+rVV10 single point, 2 runs (12 atoms): 15 s (84 k-points, light settings) and 18 s (36 k-points, spin-polarised) on 4 vCPUs (Intel Xeon).", "r²SCAN+rVV10 single point, 2 runs (12 atoms): 12 s (256 k-points) and 14 s (84 k-points, spin-polarised, light settings) on 16 vCPUs (Intel Xeon).", "r²SCAN+rVV10 relaxation (12 atoms, 108 k-points, 6 steps): 27 s on 16 vCPUs (Intel Xeon).", "r²SCAN+rVV10 single point with band energies (12 atoms, 144 k-points, bands at 222 k-points): 15 s on 16 vCPUs (Intel Xeon).", "r²SCAN+rVV10 single point with density of states (12 atoms, 60 k-points, 480-point k-mesh for the density of states): 17 s on 16 vCPUs (Intel Xeon).", "r²SCAN+rVV10+SOC single point with density of states (12 atoms, 60 k-points, 480-point k-mesh for the density of states): 42 s on 16 vCPUs (Intel Xeon).", "Together these used 37 vCPU-minutes."]}}